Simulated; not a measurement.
{"formula": "ScPdAu6", "space_group": "C2/m", "property": "Mössbauer parameters", "of": {"nucleus": "197Au"}, "method": {"name": "r²SCAN", "program": "dft", "known_error": "Those of linear gold(I) were 11 to 38% too small, and those of square-planar gold(III) up to 1.9 mm/s off, most of all where the measured one is near zero."}, "notes": ["Spin–orbit coupling is left out, which can move the gradients at and beside Au. In our tests it moved some heavy elements' by next to nothing, and Bi's in Bi₂Se₃ by over half."], "values": {"sites": {"Au1": {"isomer_shift_mm_per_s": null, "quadrupole_splitting_mm_per_s": 0.83, "Vzz_1e21_V_per_m2": 7.75, "asymmetry": 0.19, "Vzz_axis": "along its bonds to Au and Sc"}, "Au2": {"isomer_shift_mm_per_s": null, "quadrupole_splitting_mm_per_s": -0.91, "Vzz_1e21_V_per_m2": -8.34, "asymmetry": 0.43, "Vzz_axis": "at 16° to its shortest bond (to Pd)"}, "Au3": {"isomer_shift_mm_per_s": null, "quadrupole_splitting_mm_per_s": -0.51, "Vzz_1e21_V_per_m2": -4.61, "asymmetry": 0.52, "Vzz_axis": "at 47° to its shortest bond (to Au)"}}}, "structure": {"cell": {"a": 9.113, "b": 4.123, "c": 8.331, "beta": 117.48}, "sites": [["Sc", "2a", 0, 0, 0], ["Pd", "2c", 0, 0, 0.5], ["Au", "4i", 0.2467, 0, 0.3754], ["Au", "4i", 0.2498, 0, 0.8723], ["Au", "4i", 0.4987, 0, 0.2503]], "relaxed_in": "r²SCAN", "starting_structure": "a calculated one from the Alexandria database"}, "ground_state": {"method": "r²SCAN", "program": "dft", "energy_above_hull_meV_per_atom": 30, "magnetic_order": "none"}, "notes_on_the_results": {"notes": ["The parameters are for atoms at rest. Velocities are for the γ ray of 77.3 keV. The splitting has the sign of eQVzz, for the ground level's tabulated quadrupole moment Q of +547 mb (Stone, IAEA, INDC(NDS)-0833, 2021). A site's number counts its element's sites in the structure's order.", "At Au1 the isomer shift comes out as +0.61 mm/s.", "At Au2 the isomer shift comes out as +2.07 mm/s.", "At Au3 the isomer shift comes out as +1.01 mm/s.", "By Löwdin's projections in the DFT code, Au1's d orbitals hold 9.73 electrons, and dxy + dx²−y² − (dxz + dyz)/2 − dz² is +0.03, with z along the axis of Vzz; Au2's d orbitals hold 9.68 electrons, and dxy + dx²−y² − (dxz + dyz)/2 − dz² is −0.02, with z along the axis of Vzz; Au3's d orbitals hold 9.72 electrons, and dxy + dx²−y² − (dxz + dyz)/2 − dz² is −0.02, with z along the axis of Vzz. These counts move charge from anions to cations, so they compare only between sites with like neighbours, and to about 0.03 electron. A positive imbalance makes Vzz more positive, but uneven p orbitals, which aren't counted, often outweigh it.", "The isomer shift is against a source in Pt, from the density at the nucleus by a straight line that is fitted to the measured shifts of 12 sites. It misses those by nearly a fifth of their range, so the shift isn't given as a value."]}, "run_times": {"this_property": ["r²SCAN single point with electric field gradients (8 atoms, 2,880 k-points): 43 s on 16 vCPUs (Intel Xeon).", "r²SCAN single point with electric field gradients on a coarser k-mesh as a check (8 atoms, 1,512 k-points): 2.1 min on 4 vCPUs (Intel Xeon).", "r²SCAN single point (8 atoms, 675 k-points): 15 s on 16 vCPUs (AMD EPYC).", "Together these used 24 vCPU-minutes."]}}